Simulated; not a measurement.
{"film": "hydrogenated amorphous silicon carbonitride (SiCN:H) with 39% H", "gas": "H₂O", "bond": "Si–CH₃", "reaction": "Si–CH₃ + H₂O → Si–OH + CH₄", "method": "Plane-wave PAW DFT in VASP 6.6.1, at Γ, in fixed periodic cells with one molecule and no spin. The learned potential PET-MAD, with D3(BJ), proposed paths from each bond's roomiest sides, chose the bonds that DFT repeats, and chose the optimiser's steps. r²SCAN+rVV10 converged every minimum and saddle on its own forces at 400 eV, and relaxed down both sides of each saddle. Vibrations, and the energies that an outcome or a doubt quotes, are also at those settings. The other energies are single points at those structures, at 600 eV and with harder PAW datasets for most non-metals, in r²SCAN+rVV10, r²SCAN, rev-vdW-DF2 and PBE0-D3(BJ), of which the last three may prefer other structures. The top and the products were also tried as a triplet and with opposed spins, in r²SCAN+rVV10.", "cells": "The film is modelled by 5 periodic cells, with no surface, which were chosen from 12 for a low energy and a wide gap. Each was built from chosen groups, with no dangling bond, by Wooten, Winer and Weaire's bond switching on our own rough springs, at a chosen 1.9 g/cm³, so its chemistry is assumed, and a deposited film has more defects. The learned potential PET-MAD-S 1.6 then relaxed each, with or without a brief anneal, and kept whichever of 50 or more local disturbances lowered it, and r²SCAN+rVV10 relaxed it to zero stress. This record uses 5 of them, with their atoms relaxed again in VASP.", "atoms_in_a_cell": {"Si": 36, "N": 22, "C": 28, "H": 54}, "check_against_measurements": "These reactions missed our check against the literature, which is thin, and covers only H₂O and H₂ at Si–O, Ge–O, Si–Si and Si–N. With zero-point energies, r²SCAN+rVV10's lowest energies of reaction were 0.5 to 1.6 eV under four measured enthalpies, in silica, a sodium silicate and amorphous silicon, with one sign right. That mean error of 1.1 eV, or 530% of their size, misses both our first mark of 35% and the looser 0.3 eV that replaced it. Looking afterwards, we found each measured value between our lowest and typical ones, so these quickly made cells' most strained bonds are probably weaker than those that such measurements see. Only two of three measured orders were right, as H₂ came out harder to free from silicon than from its nitride. Two barriers met their mark of 25% on average, which says little: H₂'s release from silicon was 36% too high, and SiO₂'s typical barrier for H₂O matched a value that a model only extrapolates from the growth of cracks.", "known_errors": "In 14 such reactions of small molecules, all four functionals put the top too low against CCSD(T), by 0.16 to 0.23 eV on average (12 to 18%). So their agreement doesn't bound the error, and a rate may be 10³ to 10⁴ times too high at 25 °C, though tunnelling would raise the true one. Their energies of reaction were 0.03 to 0.05 eV off (4 to 8%). At 26 bonds in films, none of them a sulphide or selenide, our second DFT code agreed in r²SCAN+rVV10 to about 0.01 eV (1 to 2%). So did a 2×2×2 mesh, but for In₂O₃ and silicon's Si–Si, where it was 0.05 to 0.08 eV higher (3 to 13%). The search can miss the molecule's lowest pose near a bond, which leaves a barrier too low. The rest is by the learned potential. In a cell twice as wide, tops moved by 0.05 eV on average (3%) and products by 0.08 eV (13%), mostly down. The choice of random bonds leaves a typical value unsure by about 0.2 eV (11% of a top, and 27% of an energy of reaction), and a lowest value depends on these cells' few most strained bonds. In eight cases of silicon's compounds with no metal, a search with twice the effort moved no lowest or median top or energy of reaction by over 0.07 eV (7% of their mean size).", "definitions": "The molecule H–Y splits across one of the film's bonds M–X, to give M–Y and X–H. Here M is Si, X is C, and Y is the molecule's O. Energies over the free gas include the strain of making room in a cell of fixed volume, which a surface would spare, and which can outweigh the bonds' own energies in a dense film or for a large molecule. The molecule reacts alone, inside the film. A second molecule, a surface, a charge or a radical can lower the barrier greatly. Other reactions, as where H goes to an atom that isn't bonded to M, weren't searched, and may be easier or end lower. These products too may lie lower once they have moved further apart. The top is the path's highest saddle, and the barrier counts from the lowest minimum found before it, which is usually the intact molecule near the bond or bound to M. Its way through the film to that minimum isn't included, and may be the slower step. The potential also proposed other forms of the molecule and of the products near the path's two ends, and the ways between those and the path weren't followed. The energy of reaction is that of the products' lowest form found, with the molecule that leaves taken to the gas. Where the film relaxed lower once the gas was taken away, energies count from that. Rates are for one bond, by harmonic transition-state theory, with no tunnelling or back reaction. Only the molecule, M, X and X's own H vibrate, none more softly than 60 cm⁻¹. A prefactor goes with the barrier as given, and so holds the zero-point term. The rate at 1 bar is the rate once there times the chance that a molecule is there, in equilibrium with an ideal gas, and free energies have each gas at 1 bar. The film needn't last at these temperatures.", "search": "The cells have 20 such bonds. The potential searched 20 at random. At the random ones it found a saddle at 20. Those counts aren't DFT's. At each bond with a barrier the potential then tried eight more poses of the intact molecule, and any in which the film had moved far or settled was passed over. DFT relaxed the lowest if it looked likely to add at least 0.08 eV and a tenth to the barrier, beyond any lasting change of the film at the path's start. At 1 of the bonds below, DFT began from a second search, with twice the effort, which had found a lower top or resting pose.", "summary_eV": {"the lowest top over the free gas": {"r²SCAN+rVV10": 1.33, "r²SCAN": 1.53, "rev-vdW-DF2": 1.3, "PBE0-D3(BJ)": 1.47}, "the barrier at the bond with the lowest top": {"r²SCAN+rVV10": 1.91, "r²SCAN": 1.93, "rev-vdW-DF2": 1.82, "PBE0-D3(BJ)": 2.0}, "the lowest energy of reaction": {"r²SCAN+rVV10": -1.75, "r²SCAN": -1.85, "rev-vdW-DF2": -1.67, "PBE0-D3(BJ)": -1.56}, "a typical top over the free gas": {"r²SCAN+rVV10": 1.78, "r²SCAN": 1.98, "rev-vdW-DF2": 1.75, "PBE0-D3(BJ)": 1.92, "note": "It's over 3 bonds."}, "a typical barrier": {"r²SCAN+rVV10": 2.36, "r²SCAN": 2.37, "rev-vdW-DF2": 2.26, "PBE0-D3(BJ)": 2.45, "note": "It's over 3 bonds."}, "a typical energy of reaction": {"r²SCAN+rVV10": -1.22, "r²SCAN": -1.31, "rev-vdW-DF2": -1.12, "PBE0-D3(BJ)": -1.09, "note": "It's over 3 bonds."}}, "methods_agree_on": {"the sign of the lowest energy of reaction": true, "the sign of a typical energy of reaction": true, "the order of the bonds' tops": true, "the order of their energies of reaction": true}, "bonds": [{"cell": 1, "atoms_M_and_X": [11, 84], "chosen_for": "a low top", "outcome": "The path has one saddle. The barrier counts from another minimum of the molecule's, which lies 0.30 eV under the path's start.", "over_the_free_gas_and_the_bare_film_eV": {"before the top": {"r²SCAN+rVV10": -0.38, "r²SCAN": -0.23, "rev-vdW-DF2": -0.33, "PBE0-D3(BJ)": -0.35}, "top": {"r²SCAN+rVV10": 1.45, "r²SCAN": 1.65, "rev-vdW-DF2": 1.46, "PBE0-D3(BJ)": 1.59}, "products": {"r²SCAN+rVV10": -1.2, "r²SCAN": -1.27, "rev-vdW-DF2": -1.08, "PBE0-D3(BJ)": -1.07}}, "barrier_eV": {"r²SCAN+rVV10": 1.83, "r²SCAN": 1.88, "rev-vdW-DF2": 1.79, "PBE0-D3(BJ)": 1.94}, "r²SCAN+rVV10": {"zero-point_energies_to_add_eV": {"before the top": 0.05, "top": -0.02, "products": 0.02}, "top's_imaginary_wavenumber_with_the_rest_of_the_film_held_per_cm": 1173, "bare_film": {"M's_neighbours_Å": "N 1.71, N 1.77, N 1.78, C 1.86", "X's_neighbours_Å": "H 1.10, H 1.10, H 1.10, Si 1.86", "angles_at_X_from_M_degrees": [109, 112, 113], "distances_Å": {"M–X": 1.86}, "Bader_charges": {"M": 3.03, "X": -0.72}, "gap_at_Γ_eV": {"r²SCAN+rVV10": 3.94, "PBE0-D3(BJ)": 5.49}}, "before the top": {"distances_Å": {"M–X": 1.87, "M–Y": 4.82, "Y–H": 0.97, "X–H": 2.94}, "Bader_charges": {"M": 3.03, "X": -0.72, "Y": -1.23, "H": 0.6}, "Y's_neighbours_Å": "H 0.97, H 0.97", "gap_at_Γ_eV": {"r²SCAN+rVV10": 3.95, "PBE0-D3(BJ)": 5.52}}, "top": {"distances_Å": {"M–X": 2.22, "M–Y": 1.83, "Y–H": 1.25, "X–H": 1.35}, "Bader_charges": {"M": 3.06, "X": -0.57, "Y": -1.4, "H": 0.45}, "gap_at_Γ_eV": {"r²SCAN+rVV10": 3.92, "PBE0-D3(BJ)": 5.48}}, "products": {"distances_Å": {"M–Y": 1.65}, "Bader_charges": {"M": 3.13, "Y": -1.45}, "Y's_neighbours_Å": "H 0.96, Si 1.65", "gap_at_Γ_eV": {"r²SCAN+rVV10": 3.95, "PBE0-D3(BJ)": 5.49}}, "atoms_about_M_at_the_top_Å": "Si(M) 0.00 0.00 0.00; N -1.21 -0.34 -1.24; N -0.67 -1.17 1.14; H(H) 0.15 1.60 0.85; O(Y) 0.93 0.77 1.38; N 1.47 0.01 -1.12; C(X) -0.86 2.04 0.07; H -1.62 -1.37 0.85; H -1.35 0.46 -1.85; H 1.88 0.98 1.22; H -1.89 1.78 0.32; H -0.78 2.31 -0.99; Si 2.35 -1.49 -1.08; H -0.63 2.97 0.62; H 1.75 2.63 -1.28; N 3.46 1.38 0.29; H 1.91 1.96 3.23; N 2.78 -0.66 3.16", "rates": {"25 °C": {"log10_prefactor_per_s": 12.3, "log10_rate_once_there_per_s": -18.7, "log10_rate_at_1_bar_per_s": -19.1, "its_range_over_the_methods": [-22.3, -19.1], "free_energy_of_reaction_eV": -1.16}, "400 °C": {"log10_prefactor_per_s": 11.1, "log10_rate_once_there_per_s": -2.6, "log10_rate_at_1_bar_per_s": -5.7, "its_range_over_the_methods": [-7.2, -5.7], "free_energy_of_reaction_eV": -1.11}, "900 °C": {"log10_prefactor_per_s": 10.7, "log10_rate_once_there_per_s": 2.9, "log10_rate_at_1_bar_per_s": -1.0, "its_range_over_the_methods": [-1.9, -1.0], "free_energy_of_reaction_eV": -1.05}}}}, {"cell": 2, "atoms_M_and_X": [26, 84], "chosen_for": "being typical", "outcome": "The path has one saddle. The barrier counts from another minimum of the molecule's, which lies 0.03 eV under the path's start.", "over_the_free_gas_and_the_bare_film_eV": {"before the top": {"r²SCAN+rVV10": -0.54, "r²SCAN": -0.35, "PBE0-D3(BJ)": -0.48}, "top": {"r²SCAN+rVV10": 1.78, "r²SCAN": 1.97, "rev-vdW-DF2": 1.72, "PBE0-D3(BJ)": 1.91}, "products": {"r²SCAN+rVV10": -1.27, "r²SCAN": -1.34, "rev-vdW-DF2": -1.16, "PBE0-D3(BJ)": -1.13}}, "barrier_eV": {"r²SCAN+rVV10": 2.32, "r²SCAN": 2.32, "rev-vdW-DF2": 2.18, "PBE0-D3(BJ)": 2.4}, "r²SCAN+rVV10": {"zero-point_energies_to_add_eV": {"before the top": 0.08, "top": -0.06, "products": 0.03}, "top's_imaginary_wavenumber_with_the_rest_of_the_film_held_per_cm": 1195, "bare_film": {"M's_neighbours_Å": "H 1.49, C 1.87, C 1.87, C 1.92", "X's_neighbours_Å": "H 1.09, H 1.09, H 1.10, Si 1.87", "angles_at_X_from_M_degrees": [105, 113, 114], "distances_Å": {"M–X": 1.87}, "Bader_charges": {"M": 2.74, "X": -0.72}, "gap_at_Γ_eV": {"r²SCAN+rVV10": 3.89, "PBE0-D3(BJ)": 5.46}}, "before the top": {"distances_Å": {"M–X": 1.87, "M–Y": 3.68, "Y–H": 0.97, "X–H": 4.17}, "Bader_charges": {"M": 2.74, "X": -0.74, "Y": -1.25, "H": 0.59}, "Y's_neighbours_Å": "H 0.97, H 0.98", "gap_at_Γ_eV": {"r²SCAN+rVV10": 3.9, "PBE0-D3(BJ)": 5.48}}, "top": {"distances_Å": {"M–X": 2.38, "M–Y": 1.84, "Y–H": 1.17, "X–H": 1.41}, "Bader_charges": {"M": 2.74, "X": -0.46, "Y": -1.42, "H": 0.49}, "gap_at_Γ_eV": {"r²SCAN+rVV10": 3.85, "PBE0-D3(BJ)": 5.39}}, "products": {"distances_Å": {"M–Y": 1.64}, "Bader_charges": {"M": 2.88, "Y": -1.49}, "Y's_neighbours_Å": "H 0.98, Si 1.64", "gap_at_Γ_eV": {"r²SCAN+rVV10": 3.92, "PBE0-D3(BJ)": 5.49}}, "atoms_about_M_at_the_top_Å": "Si(M) 0.00 0.00 0.00; H -1.38 -0.55 0.16; O(Y) 0.23 -0.32 1.80; H(H) 1.21 -0.73 1.30; C 0.21 -0.48 -1.86; C -0.02 1.95 -0.08; C(X) 2.04 -1.20 0.27; H 0.36 -1.57 -1.91; H 0.36 0.46 2.44; H 2.68 -0.64 -0.41; H 1.76 -2.15 -0.21; H -2.01 0.47 2.00; Si -1.73 2.23 -0.98; H 2.67 -1.46 1.14; H 3.31 1.08 0.70; N 0.74 1.94 3.03; H 2.94 0.05 -2.21; H 1.72 1.75 2.78; H 1.34 -0.59 4.34; H 2.86 -0.01 3.68", "rates": {"25 °C": {"log10_prefactor_per_s": 14.3, "log10_rate_once_there_per_s": -24.8, "log10_rate_at_1_bar_per_s": -24.9, "its_range_over_the_methods": [-26.9, -22.9], "free_energy_of_reaction_eV": -1.21}, "400 °C": {"log10_prefactor_per_s": 12.8, "log10_rate_once_there_per_s": -4.5, "log10_rate_at_1_bar_per_s": -7.8, "its_range_over_the_methods": [-9.2, -7.3], "free_energy_of_reaction_eV": -1.14}, "900 °C": {"log10_prefactor_per_s": 12.3, "log10_rate_once_there_per_s": 2.4, "log10_rate_at_1_bar_per_s": -2.2, "its_range_over_the_methods": [-3.0, -1.9], "free_energy_of_reaction_eV": -1.04}}}}, {"cell": 3, "atoms_M_and_X": [3, 86], "chosen_for": "low products", "outcome": "The path has one saddle. The barrier counts from another minimum of the molecule's, which lies 0.39 eV under the path's start.", "over_the_free_gas_and_the_bare_film_eV": {"before the top": {"r²SCAN": -0.28, "rev-vdW-DF2": -0.37, "PBE0-D3(BJ)": -0.4}, "top": {"r²SCAN+rVV10": 2.5, "r²SCAN": 2.72, "rev-vdW-DF2": 2.54, "PBE0-D3(BJ)": 2.58}, "products": {"r²SCAN+rVV10": -1.75, "r²SCAN": -1.85, "rev-vdW-DF2": -1.67, "PBE0-D3(BJ)": -1.56}}, "barrier_eV": {"r²SCAN": 3.0, "rev-vdW-DF2": 2.91, "PBE0-D3(BJ)": 2.98}, "r²SCAN+rVV10": {"zero-point_energies_to_add_eV": {"before the top": 0.07, "top": -0.02, "products": 0.01}, "top's_imaginary_wavenumber_with_the_rest_of_the_film_held_per_cm": 1044, "bare_film": {"M's_neighbours_Å": "N 1.71, N 1.77, C 1.85, C 1.86", "X's_neighbours_Å": "H 1.09, H 1.09, H 1.10, Si 1.85", "angles_at_X_from_M_degrees": [108, 110, 114], "distances_Å": {"M–X": 1.85}, "Bader_charges": {"M": 2.96, "X": -0.75}, "gap_at_Γ_eV": {"r²SCAN+rVV10": 4.08, "PBE0-D3(BJ)": 5.67}}, "before the top": {"distances_Å": {"M–X": 1.85, "M–Y": 5.48, "Y–H": 0.97, "X–H": 4.45}, "Bader_charges": {"M": 2.96, "X": -0.7, "Y": -1.26, "H": 0.61}, "Y's_neighbours_Å": "H 0.97, H 0.97", "gap_at_Γ_eV": {"r²SCAN+rVV10": 4.12, "PBE0-D3(BJ)": 5.7}}, "top": {"distances_Å": {"M–X": 2.17, "M–Y": 1.92, "Y–H": 1.18, "X–H": 1.38}, "Bader_charges": {"M": 2.99, "X": -0.57, "Y": -1.35, "H": 0.5}, "gap_at_Γ_eV": {"r²SCAN+rVV10": 3.98, "PBE0-D3(BJ)": 5.56}}, "products": {"distances_Å": {"M–Y": 1.65}, "Bader_charges": {"M": 3.07, "Y": -1.49}, "Y's_neighbours_Å": "H 0.98, Si 1.65", "gap_at_Γ_eV": {"r²SCAN+rVV10": 4.08, "PBE0-D3(BJ)": 5.67}}, "atoms_about_M_at_the_top_Å": "Si(M) 0.00 0.00 0.00; N -1.24 -0.49 -1.11; N 0.96 -1.51 0.01; C 0.79 1.53 -0.71; H(H) -0.34 0.44 1.78; O(Y) 0.82 0.27 1.71; C(X) -1.63 0.58 1.31; H -1.49 0.26 -1.76; H 1.02 -0.57 2.15; H -2.02 1.28 0.58; H -2.26 -0.31 1.37; Si 0.13 -2.92 0.51; Si -1.41 -2.05 -1.68; H -1.69 1.13 2.27; Si 1.09 2.85 0.51; H 2.23 1.57 2.07; H -3.57 0.50 -0.11; N -0.43 3.38 1.19; H -0.90 -0.59 3.56; N 2.41 2.41 1.53; H 1.13 0.53 3.66; H 3.00 -1.60 2.51; H -3.58 2.81 1.60; H -3.53 0.48 3.36", "rates": {"25 °C": {"log10_prefactor_per_s": 13.3, "log10_rate_once_there_per_s": -36.7, "log10_rate_at_1_bar_per_s": -37.1, "its_range_over_the_methods": [-40.6, -37.1], "free_energy_of_reaction_eV": -1.73}, "400 °C": {"log10_prefactor_per_s": 12.2, "log10_rate_once_there_per_s": -10.0, "log10_rate_at_1_bar_per_s": -13.7, "its_range_over_the_methods": [-15.4, -13.7], "free_energy_of_reaction_eV": -1.7}, "900 °C": {"log10_prefactor_per_s": 11.8, "log10_rate_once_there_per_s": -0.9, "log10_rate_at_1_bar_per_s": -5.6, "its_range_over_the_methods": [-6.6, -5.6], "free_energy_of_reaction_eV": -1.63}}}}, {"cell": 3, "atoms_M_and_X": [15, 84], "chosen_for": "being typical", "outcome": "The path has one saddle.", "over_the_free_gas_and_the_bare_film_eV": {"before the top": {"r²SCAN+rVV10": -0.67, "r²SCAN": -0.48, "rev-vdW-DF2": -0.59, "PBE0-D3(BJ)": -0.64}, "top": {"r²SCAN+rVV10": 1.85, "r²SCAN": 2.05, "rev-vdW-DF2": 1.79, "PBE0-D3(BJ)": 2.01}, "products": {"r²SCAN+rVV10": -1.2, "r²SCAN": -1.29, "rev-vdW-DF2": -1.08, "PBE0-D3(BJ)": -1.07}}, "barrier_eV": {"r²SCAN+rVV10": 2.52, "r²SCAN": 2.53, "rev-vdW-DF2": 2.38, "PBE0-D3(BJ)": 2.65}, "r²SCAN+rVV10": {"zero-point_energies_to_add_eV": {"before the top": 0.09, "top": -0.03, "products": 0.04}, "top's_imaginary_wavenumber_with_the_rest_of_the_film_held_per_cm": 963, "bare_film": {"M's_neighbours_Å": "N 1.73, N 1.77, C 1.87, C 1.90", "X's_neighbours_Å": "H 1.10, H 1.10, H 1.10, Si 1.87", "angles_at_X_from_M_degrees": [110, 111, 113], "distances_Å": {"M–X": 1.87}, "Bader_charges": {"M": 2.95, "X": -0.74}, "gap_at_Γ_eV": {"r²SCAN+rVV10": 4.08, "PBE0-D3(BJ)": 5.67}}, "before the top": {"distances_Å": {"M–X": 1.87, "M–Y": 4.4, "Y–H": 0.97, "X–H": 4.32}, "Bader_charges": {"M": 2.94, "X": -0.77, "Y": -1.28, "H": 0.62}, "Y's_neighbours_Å": "H 0.97, H 0.98", "gap_at_Γ_eV": {"r²SCAN+rVV10": 4.09, "PBE0-D3(BJ)": 5.68}}, "top": {"distances_Å": {"M–X": 2.28, "M–Y": 2.01, "Y–H": 1.29, "X–H": 1.3}, "Bader_charges": {"M": 2.93, "X": -0.57, "Y": -1.33, "H": 0.4}, "gap_at_Γ_eV": {"r²SCAN+rVV10": 4.06, "PBE0-D3(BJ)": 5.67}}, "products": {"distances_Å": {"M–Y": 1.66}, "Bader_charges": {"M": 3.05, "Y": -1.44}, "Y's_neighbours_Å": "H 0.97, Si 1.66", "gap_at_Γ_eV": {"r²SCAN+rVV10": 4.05, "PBE0-D3(BJ)": 5.67}}, "atoms_about_M_at_the_top_Å": "Si(M) 0.00 0.00 0.00; N 0.42 1.64 -0.31; N -1.81 0.18 0.11; H(H) 1.01 -0.54 1.46; C 0.25 -1.29 -1.37; O(Y) 1.91 -0.23 0.59; C(X) -0.07 -0.73 2.16; H 1.41 1.85 -0.15; H -0.05 -0.68 -2.24; H 1.32 -1.44 -1.53; H 2.31 -1.01 0.18; H -0.72 0.06 2.54; H -0.63 -1.65 2.00; Si -0.44 2.53 -1.54; H 0.66 -0.95 2.97; H 3.58 -0.66 2.11; H -2.73 -1.52 3.01", "rates": {"25 °C": {"log10_prefactor_per_s": 14.2, "log10_rate_once_there_per_s": -28.4, "log10_rate_at_1_bar_per_s": -28.4, "its_range_over_the_methods": [-30.6, -26.1], "free_energy_of_reaction_eV": -1.13}, "400 °C": {"log10_prefactor_per_s": 13.0, "log10_rate_once_there_per_s": -5.9, "log10_rate_at_1_bar_per_s": -8.6, "its_range_over_the_methods": [-10.1, -8.1], "free_energy_of_reaction_eV": -1.06}, "900 °C": {"log10_prefactor_per_s": 12.6, "log10_rate_once_there_per_s": 1.8, "log10_rate_at_1_bar_per_s": -2.6, "its_range_over_the_methods": [-3.4, -2.3], "free_energy_of_reaction_eV": -0.95}}}}, {"cell": 3, "atoms_M_and_X": [20, 85], "chosen_for": "being typical", "outcome": "The path has one saddle.", "over_the_free_gas_and_the_bare_film_eV": {"before the top": {"r²SCAN+rVV10": -0.52, "r²SCAN": -0.34, "rev-vdW-DF2": -0.47, "PBE0-D3(BJ)": -0.47}, "top": {"r²SCAN+rVV10": 1.72, "r²SCAN": 1.92, "rev-vdW-DF2": 1.74, "PBE0-D3(BJ)": 1.84}, "products": {"r²SCAN+rVV10": -1.2, "r²SCAN": -1.29, "rev-vdW-DF2": -1.11, "PBE0-D3(BJ)": -1.07}}, "barrier_eV": {"r²SCAN+rVV10": 2.24, "r²SCAN": 2.26, "rev-vdW-DF2": 2.21, "PBE0-D3(BJ)": 2.31}, "r²SCAN+rVV10": {"zero-point_energies_to_add_eV": {"before the top": 0.08, "top": -0.01, "products": 0.03}, "top's_imaginary_wavenumber_with_the_rest_of_the_film_held_per_cm": 800, "bare_film": {"M's_neighbours_Å": "N 1.73, N 1.74, C 1.86, C 1.88", "X's_neighbours_Å": "H 1.10, H 1.10, H 1.10, Si 1.86", "angles_at_X_from_M_degrees": [110, 110, 113], "distances_Å": {"M–X": 1.86}, "Bader_charges": {"M": 2.97, "X": -0.7}, "gap_at_Γ_eV": {"r²SCAN+rVV10": 4.08, "PBE0-D3(BJ)": 5.67}}, "before the top": {"distances_Å": {"M–X": 1.86, "M–Y": 4.56, "Y–H": 0.98, "X–H": 4.38}, "Bader_charges": {"M": 2.97, "X": -0.76, "Y": -1.26, "H": 0.63}, "Y's_neighbours_Å": "H 0.97, H 0.98", "gap_at_Γ_eV": {"r²SCAN+rVV10": 4.09, "PBE0-D3(BJ)": 5.68}}, "top": {"distances_Å": {"M–X": 2.25, "M–Y": 1.87, "Y–H": 1.07, "X–H": 1.59}, "Bader_charges": {"M": 2.98, "X": -0.57, "Y": -1.38, "H": 0.59}, "gap_at_Γ_eV": {"r²SCAN+rVV10": 4.13, "PBE0-D3(BJ)": 5.73}}, "products": {"distances_Å": {"M–Y": 1.65}, "Bader_charges": {"M": 3.07, "Y": -1.45}, "Y's_neighbours_Å": "H 0.97, Si 1.65", "gap_at_Γ_eV": {"r²SCAN+rVV10": 4.08, "PBE0-D3(BJ)": 5.67}}, "atoms_about_M_at_the_top_Å": "Si(M) 0.00 0.00 0.00; N -0.02 -0.98 -1.42; N 1.11 -1.02 1.00; O(Y) -1.39 -0.29 1.20; C 0.90 1.66 0.07; H(H) -1.93 0.22 0.43; C(X) -1.71 1.24 -0.77; H -0.43 -0.54 -2.24; H 0.41 2.28 0.83; H 0.74 2.18 -0.88; H -1.64 -1.21 1.43; H -1.36 1.33 -1.80; H -1.64 2.24 -0.32; Si 1.63 -0.20 2.44; H 0.68 0.91 2.75; H -2.79 1.03 -0.87; H -2.58 -0.62 -2.70; H -4.33 -0.50 1.08; H -3.46 3.18 0.40; H -4.36 1.82 1.11; H -2.11 3.77 -2.27", "rates": {"25 °C": {"log10_prefactor_per_s": 13.0, "log10_rate_once_there_per_s": -24.9, "log10_rate_at_1_bar_per_s": -25.0, "its_range_over_the_methods": [-27.2, -24.6], "free_energy_of_reaction_eV": -1.15}, "400 °C": {"log10_prefactor_per_s": 12.0, "log10_rate_once_there_per_s": -4.8, "log10_rate_at_1_bar_per_s": -7.9, "its_range_over_the_methods": [-9.4, -7.9], "free_energy_of_reaction_eV": -1.1}, "900 °C": {"log10_prefactor_per_s": 11.7, "log10_rate_once_there_per_s": 2.1, "log10_rate_at_1_bar_per_s": -2.3, "its_range_over_the_methods": [-3.2, -2.3], "free_energy_of_reaction_eV": -1.01}}}}, {"cell": 4, "atoms_M_and_X": [13, 83], "chosen_for": "a low top", "outcome": "The path has one saddle. The barrier counts from another minimum of the molecule's, which lies 0.02 eV under the path's start.", "over_the_free_gas_and_the_bare_film_eV": {"before the top": {"r²SCAN+rVV10": -0.59, "r²SCAN": -0.4, "rev-vdW-DF2": -0.52, "PBE0-D3(BJ)": -0.53}, "top": {"r²SCAN+rVV10": 1.33, "r²SCAN": 1.53, "rev-vdW-DF2": 1.3, "PBE0-D3(BJ)": 1.47}, "products": {"r²SCAN+rVV10": -1.48, "r²SCAN": -1.56, "rev-vdW-DF2": -1.38, "PBE0-D3(BJ)": -1.3}}, "barrier_eV": {"r²SCAN+rVV10": 1.91, "r²SCAN": 1.93, "rev-vdW-DF2": 1.82, "PBE0-D3(BJ)": 2.0}, "r²SCAN+rVV10": {"zero-point_energies_to_add_eV": {"before the top": 0.08, "top": -0.02, "products": 0.02}, "top's_imaginary_wavenumber_with_the_rest_of_the_film_held_per_cm": 721, "bare_film": {"M's_neighbours_Å": "N 1.77, N 1.79, C 1.87, C 1.93", "X's_neighbours_Å": "H 1.08, H 1.10, H 1.10, Si 1.87", "angles_at_X_from_M_degrees": [109, 110, 114], "distances_Å": {"M–X": 1.87}, "Bader_charges": {"M": 2.9, "X": -0.7}, "gap_at_Γ_eV": {"r²SCAN+rVV10": 3.81, "PBE0-D3(BJ)": 5.39}}, "before the top": {"distances_Å": {"M–X": 1.86, "M–Y": 4.7, "Y–H": 0.99, "X–H": 3.89}, "Bader_charges": {"M": 2.9, "X": -0.74, "Y": -1.27, "H": 0.63}, "Y's_neighbours_Å": "H 0.97, H 0.99", "gap_at_Γ_eV": {"r²SCAN+rVV10": 3.78, "PBE0-D3(BJ)": 5.36}}, "top": {"distances_Å": {"M–X": 2.24, "M–Y": 1.93, "Y–H": 1.08, "X–H": 1.6}, "Bader_charges": {"M": 2.89, "X": -0.6, "Y": -1.36, "H": 0.6}, "gap_at_Γ_eV": {"r²SCAN+rVV10": 3.82, "PBE0-D3(BJ)": 5.4}}, "products": {"distances_Å": {"M–Y": 1.67}, "Bader_charges": {"M": 3.02, "Y": -1.43}, "Y's_neighbours_Å": "H 0.97, Si 1.67", "gap_at_Γ_eV": {"r²SCAN+rVV10": 3.82, "PBE0-D3(BJ)": 5.4}}, "atoms_about_M_at_the_top_Å": "Si(M) 0.00 0.00 0.00; N 1.24 0.03 1.28; N 0.79 0.88 -1.44; C -0.67 -1.43 -1.11; O(Y) -1.04 1.59 0.34; H(H) -1.32 0.92 1.14; C(X) -1.36 -0.59 1.68; H 0.80 -0.25 2.15; H -0.44 2.30 0.61; H -0.89 -1.58 1.73; N 2.24 -1.35 -1.12; Si 2.46 0.37 -1.52; Si 0.87 -2.00 -1.96; H -1.26 -0.16 2.69; H -2.43 -0.78 1.54; Si -1.89 -0.56 -2.24; H -3.03 -0.63 -0.15; H -2.30 1.86 -2.04; H 0.39 1.10 3.46; H -3.02 2.41 -0.40; H -0.77 2.42 3.63", "rates": {"25 °C": {"log10_prefactor_per_s": 13.7, "log10_rate_once_there_per_s": -18.7, "log10_rate_at_1_bar_per_s": -18.7, "its_range_over_the_methods": [-20.2, -17.1], "free_energy_of_reaction_eV": -1.43}, "400 °C": {"log10_prefactor_per_s": 12.7, "log10_rate_once_there_per_s": -1.7, "log10_rate_at_1_bar_per_s": -4.6, "its_range_over_the_methods": [-6.1, -4.3], "free_energy_of_reaction_eV": -1.38}, "900 °C": {"log10_prefactor_per_s": 12.4, "log10_rate_once_there_per_s": 4.1, "log10_rate_at_1_bar_per_s": -0.2, "its_range_over_the_methods": [-1.1, -0.1], "free_energy_of_reaction_eV": -1.29}}}}], "run_times": ["r²SCAN+rVV10 relaxation of the film alone, in VASP, 5 runs (140 atoms): 214 to 271 s each on 16 vCPUs (AMD EPYC, Intel Xeon).", "a search for the reaction's paths with the learned potential PET-MAD and D3(BJ), 6 runs (143 atoms): 1,139 to 3,337 s each on 8 vCPUs (AMD EPYC, Intel Xeon).", "r²SCAN+rVV10 search for the saddle and its two sides, in VASP, with the learned potential PET-MAD choosing the steps, 6 runs (143 atoms): 1,419 to 2,548 s each on 16 vCPUs (AMD EPYC, Intel Xeon).", "r²SCAN+rVV10 relaxation of the products, in VASP, with the learned potential PET-MAD choosing the steps, 12 runs (138 atoms): 97 to 437 s each on 16 vCPUs (AMD EPYC, Intel Xeon).", "r²SCAN+rVV10 relaxation of the film once the gas is taken out, in VASP, with the learned potential PET-MAD choosing the steps, 6 runs (140 atoms): 135 to 333 s each on 16 vCPUs (AMD EPYC, Intel Xeon).", "a search for the molecule's other poses with the learned potential PET-MAD and D3(BJ), 6 runs (143 atoms): 95 to 175 s each on 4 vCPUs (AMD EPYC).", "single points in r²SCAN+rVV10, then rev-vdW-DF2, then r²SCAN, then PBE0-D3(BJ), in VASP, 24 runs (3 to 143 atoms): 158 to 1,634 s each on 16 vCPUs (AMD EPYC, Intel Xeon).", "r²SCAN+rVV10 vibrations of the reacting atoms, by finite differences, in VASP, 24 runs (138 to 143 atoms): 631 to 2,333 s each on 16 vCPUs (AMD EPYC, Intel Xeon).", "r²SCAN+rVV10 single points with no spin, opposed spins and as a triplet, in VASP, 12 runs (138 to 143 atoms): 300 to 958 s each on 16 vCPUs (AMD EPYC, Intel Xeon).", "r²SCAN+rVV10 relaxation and vibrations of the free gas, in VASP, 2 runs (3 to 5 atoms): 507 to 632 s each on 16 vCPUs (Intel Xeon)."]}